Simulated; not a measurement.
{"formula": "Ca3CdS4", "space_group": "P4/mmm", "property": "refractive index and optical absorption", "method": {"name": "r²SCAN by independent particles, moved to HSE06's gap, without excitons, local fields, phonons or spin–orbit coupling", "program": "dft", "known_error": "In our tests on 54 crystals with direct gaps over 1.2 eV, it missed the refractive index measured below the gap by 3% on average, while Abbe numbers were about a quarter too high, and absorption near the edge was often only half the measured."}, "notes": ["The onsets share the error of HSE06's gap. In our tests on 150 semiconductors to which it gave 1 to 4 eV, HSE06 missed the measured gap by 0.3 eV on average, and was up to about 1 eV too narrow in ionic ones.", "The remaining notes are on the crystal's structure and ground state.", "The gap in r²SCAN is typically 20 to 30% too narrow, by our tests."], "caution": "Some of these results are doubtful; see the notes after them.", "structure": {"cell": {"a": 3.992, "c": 11.254}, "sites": [["Ca", "1a", 0, 0, 0], ["Ca", "2h", 0.5, 0.5, 0.2545], ["Cd", "1b", 0, 0, 0.5], ["S", "1c", 0.5, 0.5, 0], ["S", "1d", 0.5, 0.5, 0.5], ["S", "2g", 0, 0, 0.2549]], "relaxed_in": "r²SCAN", "starting_structure": "a calculated one from the Alexandria database"}, "values": {"refractive_index_at_long_wavelengths": 2.29, "electronic_permittivity": 5.26, "refractive_index_at_589_nm": 2.42, "refractive_index_at_589_nm_by_polarisation": {"across c": 2.43, "along c": 2.4}, "birefringence_at_long_wavelengths": 0.018, "birefringence_at_589_nm": 0.028, "abbe_number": null, "onset_of_direct_absorption_at_1_per_μm_eV": 2.9, "onset_above_band_gap_eV": 0.35, "onset_of_direct_absorption_at_10_per_μm_eV": 3.99, "direct_absorption_at_589_nm_per_μm": 0, "efficiency_of_an_ideal_solar_cell_0.5_μm_thick_by_direct_absorption_percent": 4.9}, "ground_state": {"method": "r²SCAN", "program": "dft", "energy_above_hull_meV_per_atom": 34, "magnetic_order": "none"}, "notes_on_the_results": {"notes": ["Every transition is moved up by 0.48 eV, which makes the least direct gap 2.84 eV, as in HSE06. The band gap in HSE06 is 2.55 eV, and without phonons nothing is absorbed between the two.", "The transition across r²SCAN's least direct gap, at Γ, is allowed: its Kane energy 2|p|²/m is 1.88 eV, as a mean over polarisations (2.8 across c and 0.00 along c). That is summed over the 2 transitions within about 0.03 eV of the lowest. Another strong transition lies only 0.04 eV higher, and isn't counted.", "The polarisations' onsets lie close together: their spread, from where one reaches 1 per μm to where all do, is 0.03 eV.", "Up to 10 eV, the mean ε₂, smoothed by 0.1 eV, has peaks of 6.7 at 5.2 eV and 7.8 at 6.7 eV.", "The mean index rises by 0.1115 from 656 to 486 nm, for an Abbe number of 12.7, which doesn't count, since with phonons the crystal would absorb some of that light across its indirect gap.", "Sunlight (AM1.5G) offers 5.6 mA/cm² above the band gap of 2.55 eV, of which a film 500 nm thick on a mirror, with no reflection at its front, absorbs 2.4 by direct transitions. With only the radiative loss of a perfect absorber with that gap, a film's efficiency would be 4.9%."]}, "run_times": {"this_property": ["HSE06 single point with band energies (8 atoms, 50 k-points, bands at 5 k-points): 13 s on 16 vCPUs (Intel Xeon).", "r²SCAN single point with independent-particle optics (8 atoms, 100 k-points, 50-point k-mesh for the optics, 87 bands, k·p interpolation between the k-points): 18 s on 4 vCPUs (AMD EPYC).", "r²SCAN single point with independent-particle optics (8 atoms, 100 k-points, 1 k-point for the optics, 29 empty bands): 9 s on 4 vCPUs (Intel Xeon).", "Together these used 5.3 vCPU-minutes."]}}